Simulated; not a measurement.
{"step": "Al(N(CH3)2)(CH3)* → Al(CH3)* + N(CH3)2*", "face": "Mo(321)", "about": "Part of a network of reactions for the thermal atomic layer deposition of Mo on itself. The slab was cut from the crystal at rev-vdW-DF2's lattice (a = 3.149 Å), and is 8.2 Å thick, with its lowest 45% of atoms held. It has narrow (110) terraces, between close-packed steps. In rev-vdW-DF2's tests of this slab with Cl, CO and an adatom, a finer k-mesh than the energies' moved an energy of adsorption by up to 0.02 eV (0.9%), a wider cell (where the site was the same) by 0.010 eV (0.5%), and more held layers by 0.007 eV (0.4%), where the percentages are of those energies' mean size.", "method": "Plane-wave PAW DFT in our DFT code. rev-vdW-DF2 made the structures and vibrations, from starts that learned potentials proposed, and r²SCAN+rVV10, optB88-vdW and RPBE are single points on those structures. optB88-vdW is close kin to rev-vdW-DF2, so their agreement shows little, and RPBE has no dispersion, so it binds large fragments too weakly. A star marks what is adsorbed. Each fragment is alone in its cell on a clean face, where a film that grows is crowded and rough. Energies are electronic, with no zero-point energy unless they say so. The slab is Mo66, with its lowest 30 atoms held, in a cell of 1.11 nm² by 25 Å, with a dipole correction. Its k-mesh is 2×2 shifted for structures and 3×3 for energies, which are extrapolated from a Gaussian smearing of 0.2 eV. Each energy had a search for lower electronic states. rev-vdW-DF2's also tested for a magnet, and the other methods have spin only where it found one. Wavenumbers are with the slab held still, so by the reduced mass the stretch of a bond to one of its atoms is too low, by up to about half where that atom is much the lighter. Reactants and products are each at their lowest found, and apart, from runs that aren't among those timed here. Atoms count as bonded within 1.22 times the sum of their covalent radii plus 0.1 Å, and hollows of different stacking aren't told apart.", "search": "The learned potential PET-MAD began 18 scans and 40 guesses with the bonds half made, and refined the lowest, which it also tried at 24 other places. Another learned potential climbed from 32 copies of the lowest tops. DFT tried 4 of the lowest paths, and a lower one may exist. Moves between sites and conformers are taken to be faster than the step. One calculator jumped between all these structures, which is the likely cause of any warning on its trajectory's energy.", "known_errors": ["Against 15 barriers of small molecules on Ru, Rh, Ir and NiAl, derived from measurements (three are those of functionals that match molecular beams, one of them RPBE), the mean absolute error was 0.41 eV (46% of the mean size) in rev-vdW-DF2, 0.50 (55%) in r²SCAN+rVV10, 0.35 (39%) in optB88-vdW and 0.16 (18%) in RPBE. On average rev-vdW-DF2 put the 7 from the gas 0.56 eV (77%) too low, the 5 splittings on the surface 0.29 eV (31%) too low and the 3 recombinations 0.28 eV (22%) too high. In rev-vdW-DF2, 29 differences between them of over 0.2 eV (0.87 on average) were 58% off, and 86% had the right sign. So rev-vdW-DF2 missed our pass mark (0.2 eV and 25%, with differences under 50% off and 85% right in sign). RPBE met it. Trends between faces are barely tested. No measured case had a halogen, a precursor or a large ligand, or was on Mo or a silicide.", "In all 26 whole reactions that were checked against tabulated enthalpies (of metal halides, carbonyls and RuO₄), all four methods put the way from the gaseous precursor to the film too far uphill, by a mean 1.6 to 1.9 eV a molecule (47% to 57% of the mean size). Their spread doesn't show this error, and how it's shared among the steps is unknown.", "A random 162 steps were searched again on PET-MAD alone, about three times as hard and from another seed. In rev-vdW-DF2 its top was over 0.1 eV lower (about 14% of a typical barrier) in 24, and that much higher in 11. Only 10 of the lower ones were converged saddles that lead to the products, and those were at most 0.5 eV lower.", "As a test of the program alone, VASP made r²SCAN+rVV10 single points on the same structures for 1099 steps of smaller fragments without spin. Its barriers differed from our DFT code's by a mean 0.004 eV (0.6% of their mean size), and by at most 0.03."], "outcome": "The top is a saddle that was converged on DFT's forces, with a negative curvature along its mode. DFT relaxations from its two sides gave the structures before and after it. Those could stop at 0.05 eV/Å, so either may be a shelf and no true minimum.", "top_above_the_reactants_eV": {"rev-vdW-DF2": 0.12, "r²SCAN+rVV10": 0.14, "optB88-vdW": 0.13, "RPBE": 0.05, "range": "0.09 eV, 82% of their mean size (0.02 eV without RPBE)"}, "reaction_energy_eV": {"rev-vdW-DF2": -0.7, "r²SCAN+rVV10": -0.77, "optB88-vdW": -0.67, "RPBE": -0.76, "range": "0.10 eV, 14% of their mean size (0.10 eV without RPBE)", "signs": "agree"}, "rates": {"about": "By transition-state theory, at kT/h over the highest in free energy of the top and the two sides, with no tunnelling, diffusion or count of equivalent paths. Where two fragments meet, a constant is per site, and is to be multiplied by both coverages. The adsorbate's atoms vibrate harmonically on a rigid slab, with imaginary modes and those under 50 cm⁻¹ raised to that, which understates the entropy of what is loosely bound.", "°C": [200, 300, 400], "forward": {"rev-vdW-DF2_zero_point_change_to_the_top_eV": -0.01, "rev-vdW-DF2_prefactor_over_the_top_at_300_°C_per_s": "1.1e+13", "log10_rate_constant_per_s": {"rev-vdW-DF2": [11.8, 12.0, 12.2], "r²SCAN+rVV10": [11.6, 11.9, 12.1], "optB88-vdW": [11.8, 12.0, 12.2], "RPBE": [12.6, 12.7, 12.8], "range": [1.0, 0.8, 0.7], "range_without_RPBE": [0.2, 0.1, 0.1]}}, "backward": {"rev-vdW-DF2_zero_point_change_to_the_top_eV": -0.02, "rev-vdW-DF2_prefactor_over_the_top_at_300_°C_per_s": "2.9e+13", "log10_rate_constant_per_s": {"rev-vdW-DF2": [4.9, 6.4, 7.5], "r²SCAN+rVV10": [3.9, 5.6, 6.8], "optB88-vdW": [5.2, 6.7, 7.8], "RPBE": [5.1, 6.6, 7.6], "range": [1.3, 1.1, 1.0], "range_without_RPBE": [1.3, 1.1, 1.0]}}}, "in_rev-vdW-DF2": {"apart": {"Al(N(CH3)2)(CH3)*": "Al to 6 Mo; N to 1 Mo", "Al(CH3)*": "Al to 6 Mo; C to 1 Mo", "N(CH3)2*": "N to 2 Mo"}, "along_the_path": {"before": {"eV_against_the_top_on_the_structures_mesh": -0.11, "parting_Al1–N10_Å": 2.02, "bonded": "Al to 6 Mo; N to 1 Mo"}, "top": {"eV_against_the_top_on_the_structures_mesh": 0.0, "parting_Al1–N10_Å": 2.33, "bonded": "Al to 6 Mo; N to 1 Mo"}, "after": {"eV_against_the_top_on_the_structures_mesh": -0.72, "parting_Al1–N10_Å": 3.65, "bonded": "Al to 6 Mo; N to 2 Mo"}}, "at_the_top": {"bonds_to_the_slab_Å": {"Al1–Mo(s)": [2.72, 2.73, 2.84, 3.11, 3.16, 3.26], "N10–Mo(s)": [2.08]}, "own_bonds_Å": {"Al1–C2": 1.99, "Al1–N10": 2.33, "C6–N10": 1.47, "N10–C11": 1.46}, "bader_charge_e": 0.03, "bader_charges_e": {"Al1": 1.34, "C2": -0.69, "C6": 0.29, "N10": -1.22, "C11": 0.28}, "work_function_eV": {"clean": 4.45, "with_it": 4.0}, "d_band_centre_of_the_bonded_atoms_when_clean_eV": -0.2, "largest_move_of_a_slab_atom_Å": 0.12, "wavenumbers_cm-1": "125i 57 66 79 106 122 125 153 172 189 209 238 250 318 479 595 606 646 884 1016 1054 1092 1110 1153 1201 1373 1386 1396 1396 1401 1418 1430 1442 2764 2887 2897 2918 2952 2959 2961 2994 2999", "structure_Å": "Al1 0.00 0.00 1.07; C2 -0.01 0.90 2.84; H3 0.87 0.64 3.44; H4 -0.92 0.66 3.42; H5 0.01 1.99 2.68; C6 -0.95 -2.42 3.04; H7 -0.80 -1.71 3.87; H8 -0.83 -3.45 3.42; H9 -1.99 -2.31 2.68; N10 0.00 -2.16 1.95; C11 1.37 -2.42 2.40; H12 1.54 -3.51 2.59; H13 1.58 -1.91 3.36; H14 2.10 -2.08 1.65; Mo(s) -0.96 0.29 -1.46; Mo(s) 1.04 -1.56 -1.41; Mo(s) 0.01 2.72 -0.72; Mo(s) 2.02 0.84 -0.73; Mo(s) -2.93 -0.50 0.00; Mo(s) -0.96 -2.37 0.12"}}, "run_times": ["a search for a fragment's poses with the learned potential PET-MAD (80 atoms): 417 s on 16 vCPUs (AMD EPYC).", "a search for a step's saddles with the learned potential PET-MAD (80 atoms): 800 s on 16 vCPUs (AMD EPYC).", "rev-vdW-DF2 search for a saddle and its ends in our DFT code, with the learned potential PET-MAD choosing the steps, 2 runs (80 atoms): 706 to 1,617 s each on 16 vCPUs (AMD EPYC, Intel Xeon).", "rev-vdW-DF2 relaxation of a slab in our DFT code (66 atoms): 29 s on 16 vCPUs (AMD EPYC).", "rev-vdW-DF2 single point on a slab in our DFT code, with a search for lower electronic states, 3 runs (66 to 80 atoms): 16 to 1,083 s each on 16 vCPUs (AMD EPYC, Intel Xeon).", "r²SCAN+rVV10 single point on a slab in our DFT code, with a search for lower electronic states, 2 runs (66 to 80 atoms): 117 to 311 s each on 16 vCPUs (AMD EPYC, Intel Xeon).", "optB88-vdW single point on a slab in our DFT code, with a search for lower electronic states, 2 runs (66 to 80 atoms): 36 to 114 s each on 16 vCPUs (AMD EPYC, Intel Xeon).", "RPBE single point on a slab in our DFT code, with a search for lower electronic states, 2 runs (66 to 80 atoms): 34 to 48 s each on 16 vCPUs (AMD EPYC).", "searches for saddles and their ends with a learned potential, and not DFT (80 atoms): 49 s on one shared H100.", "rev-vdW-DF2 force constants of an adsorbate by finite differences in our DFT code, 3 runs (80 atoms): 418 to 1,527 s each on 16 vCPUs (AMD EPYC, Intel Xeon)."]}